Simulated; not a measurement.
{"formula": "TlNpSnBr6", "space_group": "P-31c", "property": "Mössbauer parameters", "of": {"nucleus": "237Np"}, "method": {"name": "r²SCAN", "program": "dft", "known_error": "In our tests its isomer shifts missed 6 measured ones by 6 mm/s on average, of a range of 92."}, "notes": ["The parameters are for atoms at rest. They are calculated with harder PAW data than usual. Velocities are for the γ ray of 59.54 keV. They are calculated without the U, on the structure and in the magnetic order that r²SCAN+U gave. The coupling is eQVzz, for the ground level's tabulated quadrupole moment Q of +3886 mb (Stone, IAEA, INDC(NDS)-0833, 2021).", "The isomer shift is against NpAl₂, from the density at the nucleus by a straight line that is fitted to the measured shifts of 6 sites. So few sites, of which only one is in a metal, make the known error itself unsure. The one of Np(VI) was missed by 16 mm/s when it was left out of the fit. We haven't compared this nucleus's calculated couplings with measured ones.", "Spin–orbit coupling is left out, which can move the gradients at and beside Tl, Np and Sn. In our tests it moved some heavy elements' by next to nothing, and Bi's in Bi₂Se₃ by over half.", "The gradients are those of the magnetic state, whose order, uneven filling of the orbitals or slight distortion can give a site a gradient or an asymmetry that the structure's symmetry forbids.", "The remaining notes are on the crystal's structure and ground state.", "The ground state's moments on neptunium are the spins alone, without the orbital moments that spin–orbit coupling brings. The real moments on neptunium, and their order, may be quite different, or they may vanish.", "With spin–orbit coupling a gap in r²SCAN+U is usually too narrow, so it needn't be nearer the real one than the gap without.", "r²SCAN+U can choose the wrong magnetic order, or give one to a crystal that really has none."], "caution": "The crystal's structure or ground state is in some doubt; see the notes after the results.", "structure": {"cell": {"a": 7.613, "c": 14.094}, "sites": [["Tl", "2b", 0, 0, 0], ["Np", "2c", "1/3", "2/3", 0.25], ["Sn", "2d", "2/3", "1/3", 0.25], ["Br", "12i", 0.0072, 0.3698, 0.1306]], "relaxed_in": "r²SCAN+U (U = 1 eV on Np)", "starting_structure": "a calculated one from the Alexandria database"}, "values": {"sites": {"Np": {"isomer_shift_mm_per_s": 29, "quadrupole_coupling_mm_per_s": null}}}, "ground_state": {"method": "r²SCAN+U", "program": "dft", "energy_above_hull_meV_per_atom": 36, "magnetic_order": "ferromagnetic", "kind_of_order_is_decided_in_this_method": false}, "notes_on_the_results": {"notes": ["At Np the calculation gives a quadrupole coupling eQVzz of −6.14 mm/s, from Vzz = −3.14 along c and η = 0, with Vzz in 10²¹ V/m².", "No quadrupole coupling is given as a value, since the f shell may be partly filled, and this calculation can't be relied on for which of its orbitals are filled.", "No hyperfine field is given, since at Np it usually comes mostly from the 5f electrons' orbital moment, which needs spin–orbit coupling.", "The remaining notes are on the crystal's structure and ground state.", "The magnetic order is undecided, since the lowest states are too close to rank with confidence. The spins lie 7.6 Å or more apart and hardly couple, so they would be paramagnetic at all but the lowest temperatures.", "The gap depends on the order: in r²SCAN+U and on the same k-points, another state, with opposed spins and no net moment, has a gap that is 0.09 eV wider.", "The electrons with a U may settle in several states, and this is the lowest that a search found in this cell."]}, "run_times": {"this_property": ["r²SCAN single point (18 atoms, 18 k-points, spin-polarised): 99 s on 4 vCPUs (Intel Xeon).", "r²SCAN single point (18 atoms, 75 k-points, spin-polarised): 31 s on 16 vCPUs (Intel Xeon).", "r²SCAN single point with electric field gradients (18 atoms, 75 k-points, spin-polarised, 800 eV cutoff): 52 s on 16 vCPUs (AMD EPYC).", "Together these used 29 vCPU-minutes."]}}